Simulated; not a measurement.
{"formula": "Rb4IrO5", "space_group": "I4", "property": "orbital make-up of the electronic states", "method": {"name": "r²SCAN, with Löwdin's projections of the states", "program": "our DFT code", "known_error": "In our tests on 61 crystals, our DFT code and VASP agreed within 0.05 eV on a centre and 1 point on a share nine times in ten, but another choice of orbitals often changes a share by 10 to 60% of itself, and typically moves a centre by 0.1 eV, or by 0.3 for an early metal's d and 0.7 for a metal's p."}, "notes": ["Our DFT code projects the states on free atoms' orbitals, made orthogonal by Löwdin's method, and our own script averages over energy, so counts and shares are approximate.", "A shell's centre is the mean energy of the middle 80% of its filled states, over all its element's atoms, and its marks are the means around their 10% and 90% points. Its count includes its share of the bonds, so a formally empty shell has one too.", "What a shell has below the lowest energy that is counted, as in the 2s bands of N, O and F, is left out, so its count can be short.", "Energies are from the valence-band top, and states are counted down to −12 eV, or −17 for Rb 4p. A shell may have gaps between its marks, so its centre is a mean and needn't be a level. Weight in a distant band can pull a mark far out, and the centre too.", "The shares of the highest filled and the lowest empty state are means over any states that are degenerate with them. Those within 0.3 eV can differ, since a flatter band nearby can outweigh that state.", "The rest of the states lies in shells that aren't named, such as most elements' outer s, or in no orbital, as between the atoms. Most metals' empty p shells aren't projected on, so their neighbours' counts and shares take in part of that weight.", "These states are calculated without spin–orbit coupling, which would split Ir 5d and Rb 4p.", "The remaining notes are on the crystal's structure and ground state.", "With spin–orbit coupling a gap in r²SCAN is usually too narrow, so it needn't be nearer the real one than the gap without.", "The magnetic orders were compared without spin–orbit coupling, which is strong on Ir, and can change which is lowest.", "r²SCAN can choose the wrong magnetic order, or give one to a crystal that really has none."], "caution": "The crystal's structure or ground state is in some doubt; see the notes after the results.", "structure": {"cell": {"a": 8.4, "c": 5.642}, "sites": [["Rb", "8c", 0.0986, 0.2991, 0], ["Ir", "2a", 0, 0, 0.457], ["O", "2a", 0, 0, 0.1297], ["O", "8c", 0.0717, 0.2147, 0.5066]], "relaxed_in": "r²SCAN", "starting_structure": "a calculated one from the Alexandria database"}, "values": {"filled_shells": {"Rb 4p": {"electrons_per_atom": 5.9, "centre_eV": -10.81, "lower_mark_eV": -11.3, "upper_mark_eV": -10.5}, "Ir 5d": {"electrons_per_atom": 6.2, "centre_eV": -4.95, "lower_mark_eV": -6.1, "upper_mark_eV": -0.1}, "O 2p": {"electrons_per_atom": 5.0, "centre_eV": -2.7, "lower_mark_eV": -5.7, "upper_mark_eV": -0.7}}, "shares_within_0.3_eV_of_the_valence_band_top_percent": {"O 2p": 60, "Ir 5d": 35, "the rest": 5}, "shares_within_0.3_eV_of_the_conduction_band_bottom_percent": {"O 2p": 48, "Ir 5d": 44, "the rest": 8}, "shares_of_the_highest_filled_state_percent": {"O 2p": 61, "Ir 5d": 35, "the rest": 4}, "shares_of_the_lowest_empty_state_percent": {"O 2p": 41, "Ir 5d": 40, "the rest": 19}}, "ground_state": {"method": "r²SCAN", "program": "our DFT code", "energy_above_hull_meV_per_atom": 26, "magnetic_order": "antiferromagnetic"}, "notes_on_the_results": {"notes": ["The highest energy at which Rb 4p holds most of the states is −10.39 eV, and the next band begins 4.20 eV above that.", "The remaining notes are on the crystal's structure and ground state.", "Without a U, the gap in r²SCAN of a compound with moments on an open d shell can be several times too narrow."]}, "run_times": {"this_property": ["Our DFT code, r²SCAN single point with density of states (20 atoms, 45 k-points, 490-point k-mesh for the density of states, spin-polarised): 3.0 min on 16 vCPUs (Intel Xeon)."]}}